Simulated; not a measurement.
{"formula": "Mg3SeS2", "space_group": "Immm", "property": "electronic permittivity and Born charges", "method": {"name": "HSE06 perturbation theory, with the ions held, on the structure from r²SCAN", "program": "dft", "known_error": "In our tests of HSE06 on 19 crystals without moments, the electronic permittivity was typically 2% from the measured one, and at worst 35% too low."}, "notes": ["The indices and the reflectance, at normal incidence, hold well below the gap and above the vibrations, and the polarisability is by Clausius and Mossotti's relation. A single permittivity is a mean over directions, and the single index and the reflectance follow from the mean electronic permittivity. The principal indices are listed lowest first, and the birefringence is their spread.", "Tensors have x along a and y in the plane of a and b, and a Born tensor is that of the atom at its site's listed position, with a row for each direction of the field. An element's sites are numbered in the structure's order.", "The structure's stability wasn't tested in HSE06.", "The remaining notes are on the crystal's structure and ground state.", "The gap in r²SCAN is typically 20 to 30% too narrow, by our tests."], "structure": {"cell": {"a": 3.74, "b": 5.302, "c": 11.236}, "sites": [["Mg", "2a", 0, 0, 0], ["Mg", "4i", 0, 0, 0.3254], ["Se", "2d", 0.5, 0, 0.5], ["S", "4j", 0.5, 0, 0.1665]], "relaxed_in": "r²SCAN", "starting_structure": "a calculated one from the Alexandria database"}, "values": {"electronic_permittivity": 5.26, "refractive_index": 2.29, "principal_refractive_indices": [2.291, 2.291, 2.296], "birefringence": 0.005, "reflectance_below_the_gap": 0.154, "electronic_polarisability_Å3_per_formula_unit": 15.6, "electronic_permittivity_tensor": [[5.27, 0, 0], [0, 5.25, 0], [0, 0, 5.25]], "born_charges_e": [{"site": "Mg1", "mean": 2.37, "tensor": [[2.33, 0, 0], [0, 2.46, 0], [0, 0, 2.32]]}, {"site": "Mg2", "mean": 2.37, "tensor": [[2.39, 0, 0], [0, 2.32, 0], [0, 0, 2.41]]}, {"site": "Se", "mean": -2.23, "tensor": [[-2.26, 0, 0], [0, -2.22, 0], [0, 0, -2.22]]}, {"site": "S", "mean": -2.44, "tensor": [[-2.42, 0, 0], [0, -2.45, 0], [0, 0, -2.46]]}]}, "ground_state": {"method": "r²SCAN", "program": "dft", "energy_above_hull_meV_per_atom": 15, "magnetic_order": "none"}, "run_times": {"this_property": ["HSE06 single point (6 atoms, 48 k-points): 9 s on 16 vCPUs (AMD EPYC).", "HSE06 DFPT permittivity and Born charges with their ground state (6 atoms, 48 k-points): 3.2 min on 16 vCPUs (AMD EPYC).", "HSE06 DFPT permittivity and Born charges with their ground state (6 atoms, 144 k-points, 192-point k-mesh for the field's response in a reduced basis, 4×4×4 k-mesh for the exact exchange in that response): 12 min on 32 vCPUs (AMD EPYC).", "Together these used 7.3 vCPU-hours."]}}